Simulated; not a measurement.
{"material": "Ag(111) on NaTaO₃(010) (orthorhombic perovskite structure)", "family": "metal films on oxides and halides", "design": {"metal": "Ag(111)", "substrate": "NaTaO3(010)"}, "interface": "Ag(111) on NaTaO₃(010) (orthorhombic perovskite structure)", "metal_structure": "fcc", "model": "A clean film on a clean face, at 0 K. It is strained to a common cell with at least six of its atoms to a layer, and never to a smaller one or a multiple of that, even where the two lattices match, so it usually meets the face at many different sites. The work of adhesion is the work to part them, or twice the metal's surface energy if that is less. The contact angle follows from it by the Young–Dupré equation.", "method": "r²SCAN+rVV10 with PAW at 450 eV, in the DFT code. The learned potential PET-MAD searched for the face's reconstruction and the film's placing, and DFT relaxed the lowest that it found, with the ceramic's lower half held and the film's outer layers rigid. There is no dipole correction. The ceramic's surface energy is that of the lowest reconstruction that PET-MAD found in short searches of the face's smallest cell and of larger ones, by r²SCAN+rVV10, with its own PAW datasets and a smooth cutoff centred on 540 eV. It was relaxed on the slab's top, and the underside's share was taken off, so that the value is for a slab with it on both faces. A longer search might lower it. Each material's crystal, the ceramic's surface energy, the metal's and an insulator's band edges were calculated once beforehand, and aren't among this design's timed runs. The crystals and edges are from the DFT code, and a surface energy whose method isn't given above is from the DFT code.", "check_against_measurements": {"summary": "The work of adhesion was compared with published wetting, mostly read at second hand (Harding 1970, Ogino 1973, Li 1992, Gladkikh 2015, and others). Nearly all is of liquid drops, whose works were divided by 0.78, the median ratio of the liquids' measured tensions to the calculated surface energies. On 46 pairs, changes were 0.73 J/m² off, against 0.84 for predicting none, but changes of substrate alone were no better than predicting none, and Fe, Co and Ni on silica came out about 1 J/m² too low. So the least change is supported only for a change of metal. A single contact angle, fitted to all pairs, does better, at 0.60. Pairs that reacted in the laboratory were left out, though some are allowed here, such as Ti on MgO. The angle was not scored, and the height and the barrier are unchecked. Three pairs that were found later, on Y₂O₃ and BaTiO₃, were missed by 0.4 to 0.6 J/m², and leave those figures nearly as they are. Only 16 of the listed crystals were compared, so the rest are unchecked, as are films of Sb, Bi and compounds.", "properties": {"work of adhesion": {"bar": "missed, with an error in a change of 0.73 J/m² where at most 0.45 was allowed, and 73% of signs right where 80% were needed", "least_change_taken_as_resolved": "0.8 J/m²"}}, "failed": {"a work of adhesion's change between two substrates": "an error in a change of 0.68 J/m², against a bar of 0.45 and 0.60 for predicting no change"}}, "warnings": ["This face is polar, so half of its outermost plane was moved to the slab's other side. A real one may be compensated otherwise.", "There is no Hubbard U, and no spin unless the metal is a magnet, so electrons that pass to the oxide's cations are poorly described."], "caution": "Some of these results are doubtful; see the notes after them.", "work_of_adhesion_J_per_m2": null, "work_to_part_J_per_m2": null, "work_to_part_before_sides_relax_J_per_m2": null, "work_to_part_by_PET_MAD_J_per_m2": null, "given_back_as_sides_relax_J_per_m2": null, "contact_angle_degrees": null, "metal_surface_energy_J_per_m2": 1.24, "ceramic_surface_energy_mean_of_both_faces_J_per_m2": 1.21, "first_layer_above_highest_ceramic_atom_angstrom": 2.51, "first_layer_to_nearest_ceramic_atom": {"Ag–Ta": {"least_angstrom": 3.9, "mean_angstrom": 4.36, "film_atoms": 17, "film_atoms_near_the_least": 8, "near_means_within_angstrom": 0.35}, "Ag–O": {"least_angstrom": 2.56, "mean_angstrom": 3.17, "film_atoms": 17, "film_atoms_near_the_least": 6, "near_means_within_angstrom": 0.35}, "Ag–Na": {"least_angstrom": 2.92, "mean_angstrom": 3.28, "film_atoms": 17, "film_atoms_near_the_least": 9, "near_means_within_angstrom": 0.35}}, "in_the_top_angstrom_of_a_cell_of_the_bare_face": "1 Na and 2 O, for the reconstruction under the film", "area_angstrom2": 119.6, "film_principal_strains": [0.0169, -0.0377], "angle_as_laid_between_film_shortest_in_plane_bond_and_face_shortest_repeat_degrees": 6.4, "k_mesh": [3, 2, 1], "electron_barrier_with_HSE06_edges_eV": null, "ceramic_HSE06_gap_on_its_mesh_eV": 4.28, "barrier_range_over_the_middle_atoms_eV": null, "barrier_definition": "The bulk's HSE06 conduction edge, lined up on the electrostatic potential at the slab's middle atoms, less the slab's r²SCAN+rVV10 Fermi level. The range is the span of those atoms' line-ups. That span is between single sites of a thin, relaxed slab, and isn't the mean's error. In 173 test designs the innermost atoms alone moved the mean by at most about 0.25 eV.", "bulk_HSE06_and_r2SCAN_edges_seconds_on_16_CPUs": 293, "crystals": ["NaTaO₃ is indexed in Pnma, with a = 5.504 Å, b = 7.742 Å, c = 5.435 Å, as DFT relaxed it. It started from the Crystallography Open Database's entry 2310716, which PET-MAD relaxed first."], "structure_relaxed_by_PET_MAD": {"cell_angstrom": [[5.435, 5.504, 0.0], [-10.87, 11.008, 0.0], [0.0, 0.0, 36.115]], "elements": ["Ta", "Ta", "Ta", "Ta", "O", "O", "O", "O", "O", "O", "O", "O", "Na", "Na", "Na", "Na", "Na", "Na", "Na", "Na", "O", "O", "O", "O", "O", "O", "O", "O", "O", "O", "O", "O", "O", "O", "O", "O", "Ta", "Ta", "Ta", "Ta", "Ta", "Ta", "Ta", "Ta", "O", "O", "O", "O", "O", "O", "O", "O", "Na", "Na", "Na", "Na", "Na", "Na", "Na", "Na", "O", "O", "O", "O", "O", "O", "O", "O", "O", "O", "O", "O", "O", "O", "O", "O", "Ta", "Ta", "Ta", "Ta", "Ta", "Ta", "Ta", "Ta", "O", "O", "O", "O", "O", "O", "O", "O", "Na", "Na", "Na", "Na", "Na", "Na", "Na", "Na", "O", "O", "O", "O", "O", "O", "O", "O", "O", "O", "O", "O", "O", "O", "O", "O", "Ta", "Ta", "Ta", "Ta", "Ta", "Ta", "Ta", "Ta", "O", "O", "O", "O", "O", "O", "O", "O", "Na", "Na", "Na", "Na", "Na", "Na", "Na", "Na", "O", "O", "O", "O", "O", "O", "O", "O", "O", "O", "O", "O", "O", "O", "O", "O", "Ta", "Ta", "Ta", "Ta", "Ag", "Ag", "Ag", "Ag", "Ag", "Ag", "Ag", "Ag", "Ag", "Ag", "Ag", "Ag", "Ag", "Ag", "Ag", "Ag", "Ag", "Ag", "Ag", "Ag", "Ag", "Ag", "Ag", "Ag", "Ag", "Ag", "Ag", "Ag", "Ag", "Ag", "Ag", "Ag", "Ag", "Ag", "Ag", "Ag", "Ag", "Ag", "Ag", "Ag", "Ag", "Ag", "Ag", "Ag", "Ag", "Ag", "Ag", "Ag", "Ag", "Ag", "Ag", "Ag", "Ag", "Ag", "Ag", "Ag", "Ag", "Ag", "Ag", "Ag", "Ag", "Ag", "Ag", "Ag", "Ag", "Ag", "Ag", "Ag"], "positions_angstrom": [[1.242, 9.533, 6.962], [-4.192, 9.533, 6.962], [-4.192, 15.036, 6.962], [1.242, 4.029, 6.962], [-3.243, 5.152, 5.887], [-3.243, 10.656, 5.887], [-8.678, 10.656, 5.887], [2.192, 5.152, 5.887], [-5.14, 8.375, 5.948], [-5.14, 13.879, 5.948], [0.294, 2.871, 5.948], [0.294, 8.375, 5.948], [-1.618, 12.213, 6.636], [-7.053, 12.213, 6.636], [3.816, 6.709, 6.636], [-1.618, 6.709, 6.636], [-6.918, 9.484, 5.5], [-6.918, 14.988, 5.5], [-1.484, 3.98, 5.5], [-1.484, 9.484, 5.5], [-0.201, 5.275, 7.498], [-0.201, 10.779, 7.498], [-5.636, 10.779, 7.498], [-5.636, 16.283, 7.498], [-2.585, 8.474, 7.484], [-8.02, 8.474, 7.484], [2.85, 2.97, 7.484], [-2.585, 2.97, 7.484], [-4.291, 9.388, 9.1], [-4.291, 14.891, 9.1], [1.143, 3.884, 9.1], [1.143, 9.388, 9.1], [-3.81, 6.637, 9.268], [-3.81, 12.141, 9.268], [-9.244, 12.141, 9.268], [1.625, 6.637, 9.268], [-5.376, 5.589, 9.435], [-5.376, 11.093, 9.435], [0.058, 0.085, 9.435], [0.058, 5.589, 9.435], [-2.64, 8.314, 9.454], [-8.075, 8.314, 9.454], [-8.075, 13.818, 9.454], [-2.64, 2.81, 9.454], [-1.131, 7.083, 9.598], [-6.566, 7.083, 9.598], [-6.566, 12.587, 9.598], [-1.131, 1.579, 9.598], [-1.525, 9.813, 9.819], [-6.96, 9.813, 9.819], [3.91, 4.309, 9.819], [-1.525, 4.309, 9.819], [-2.691, 5.666, 11.366], [-2.691, 11.17, 11.366], [-8.126, 11.17, 11.366], [2.743, 5.666, 11.366], [-0.018, 8.448, 11.358], [-5.452, 8.448, 11.358], [-5.452, 13.952, 11.358], [-0.018, 2.945, 11.358], [-5.033, 10.897, 11.372], [-10.468, 10.897, 11.372], [0.402, 5.394, 11.372], [-5.033, 5.394, 11.372], [-3.115, 8.188, 11.369], [-3.115, 13.692, 11.369], [2.32, 2.685, 11.369], [2.32, 8.188, 11.369], [-1.576, 9.846, 13.015], [-7.011, 9.846, 13.015], [3.858, 4.342, 13.015], [-1.576, 4.342, 13.015], [-1.141, 7.094, 13.015], [-6.576, 7.094, 13.015], [-6.576, 12.598, 13.015], [-1.141, 1.59, 13.015], [-2.717, 8.256, 13.304], [-8.152, 8.256, 13.304], [2.717, 2.752, 13.304], [-2.717, 2.752, 13.304], [-5.435, 5.504, 13.304], [-5.435, 11.008, 13.304], [0.0, 0.0, 13.304], [-0.0, 5.504, 13.304], [-3.859, 6.668, 13.625], [-3.857, 12.173, 13.626], [-9.294, 12.173, 13.627], [1.574, 6.668, 13.627], [-4.293, 9.418, 13.592], [-4.292, 14.922, 13.591], [1.143, 3.914, 13.59], [1.143, 9.418, 13.592], [-2.73, 10.831, 15.257], [-8.165, 10.833, 15.259], [2.7, 5.325, 15.258], [-2.734, 5.321, 15.254], [-5.407, 8.112, 15.248], [-5.406, 13.622, 15.251], [0.026, 2.609, 15.248], [0.026, 8.106, 15.246], [-0.4, 5.557, 15.258], [-0.399, 11.072, 15.253], [-5.829, 11.077, 15.255], [5.04, 5.561, 15.258], [-2.315, 8.371, 15.253], [-7.751, 8.378, 15.26], [-7.755, 13.879, 15.258], [-2.318, 2.862, 15.254], [-4.237, 9.466, 16.809], [-4.238, 14.967, 16.825], [1.19, 3.951, 16.819], [1.194, 9.456, 16.805], [-3.851, 6.681, 17.008], [-3.842, 12.194, 17.024], [-9.284, 12.184, 17.028], [1.576, 6.672, 17.019], [-5.356, 5.462, 17.16], [-5.348, 10.979, 17.162], [-10.794, 10.972, 17.167], [0.066, 5.458, 17.167], [-2.673, 8.18, 17.179], [-2.659, 13.693, 17.189], [-8.105, 13.686, 17.185], [2.755, 8.171, 17.179], [-1.115, 7.105, 17.374], [-6.542, 7.112, 17.374], [-6.543, 12.622, 17.367], [-1.113, 1.606, 17.367], [-1.559, 9.864, 17.528], [-6.985, 9.874, 17.544], [3.87, 4.366, 17.549], [-1.574, 4.355, 17.543], [-4.148, 4.136, 20.906], [-4.113, 9.688, 20.895], [-9.559, 9.686, 20.888], [1.286, 4.15, 20.906], [1.202, 6.929, 20.159], [-4.198, 6.941, 20.143], [-4.157, 12.457, 20.164], [1.243, 1.439, 20.166], [-5.262, 10.791, 19.143], [-5.28, 16.279, 19.152], [0.152, 5.238, 19.149], [0.173, 10.755, 19.135], [-2.936, 8.504, 19.127], [-8.348, 8.52, 19.146], [2.511, 2.992, 19.146], [-2.938, 2.971, 19.135], [-2.332, 10.902, 20.645], [-7.766, 10.916, 20.684], [3.072, 5.377, 20.685], [-2.37, 5.355, 20.664], [-0.547, 8.507, 20.701], [-5.944, 8.562, 20.72], [-5.959, 14.046, 20.729], [-0.551, 2.996, 20.73], [-1.431, 9.699, 19.631], [-6.855, 9.728, 19.649], [3.996, 4.203, 19.651], [-1.447, 4.174, 19.645], [0.03, 9.911, 23.575], [4.217, 12.831, 23.276], [2.937, 10.25, 23.442], [-1.626, 12.106, 23.314], [2.571, 15.033, 23.575], [1.304, 12.47, 23.5], [-3.222, 14.347, 23.579], [-4.497, 11.773, 23.496], [-0.346, 14.685, 23.416], [-4.792, 16.671, 23.535], [-6.078, 14.047, 23.282], [-1.956, 16.953, 23.246], [-6.334, 18.977, 23.231], [-7.646, 16.378, 23.312], [-3.494, 19.245, 23.547], [-9.218, 18.65, 23.511], [-5.062, 21.584, 23.579], [1.36, 10.82, 25.904], [0.058, 8.213, 25.87], [4.228, 11.162, 25.86], [-0.286, 13.07, 25.832], [-1.533, 10.503, 25.894], [2.633, 13.4, 25.878], [-1.851, 15.36, 25.842], [-3.144, 12.736, 25.889], [0.991, 15.654, 25.888], [-3.441, 17.605, 25.886], [-4.764, 15.009, 25.882], [-0.615, 17.941, 25.784], [-5.06, 19.871, 25.873], [-6.344, 17.316, 25.805], [-7.585, 14.73, 25.818], [-7.895, 19.586, 25.829], [-9.17, 16.98, 25.898], [2.682, 11.748, 28.262], [1.403, 9.158, 28.262], [0.124, 6.568, 28.262], [1.083, 14.015, 28.262], [-0.196, 11.425, 28.262], [-1.474, 8.835, 28.262], [-0.515, 16.281, 28.262], [-1.794, 13.691, 28.262], [-3.073, 11.101, 28.262], [-2.114, 18.547, 28.262], [-3.392, 15.957, 28.262], [-4.671, 13.367, 28.262], [-3.712, 20.814, 28.262], [-4.991, 18.224, 28.262], [-6.27, 15.634, 28.262], [-6.589, 20.49, 28.262], [-7.868, 17.9, 28.262], [-0.089, 9.806, 30.615], [4.067, 12.72, 30.615], [2.788, 10.13, 30.615], [-1.687, 12.072, 30.615], [2.469, 14.986, 30.615], [1.19, 12.396, 30.615], [-3.286, 14.338, 30.615], [-4.565, 11.748, 30.615], [-0.409, 14.662, 30.615], [-4.884, 16.605, 30.615], [-6.163, 14.015, 30.615], [-2.007, 16.928, 30.615], [-6.483, 18.871, 30.615], [-7.762, 16.281, 30.615], [-3.606, 19.195, 30.615], [-9.36, 18.547, 30.615], [-5.204, 21.461, 30.615]]}, "structure_relaxed_by_DFT": {"cell_angstrom": [[5.435, 5.504, 0.0], [-10.87, 11.008, 0.0], [0.0, 0.0, 36.115]], "elements": ["Ta", "Ta", "Ta", "Ta", "O", "O", "O", "O", "O", "O", "O", "O", "Na", "Na", "Na", "Na", "Na", "Na", "Na", "Na", "O", "O", "O", "O", "O", "O", "O", "O", "O", "O", "O", "O", "O", "O", "O", "O", "Ta", "Ta", "Ta", "Ta", "Ta", "Ta", "Ta", "Ta", "O", "O", "O", "O", "O", "O", "O", "O", "Na", "Na", "Na", "Na", "Na", "Na", "Na", "Na", "O", "O", "O", "O", "O", "O", "O", "O", "O", "O", "O", "O", "O", "O", "O", "O", "Ta", "Ta", "Ta", "Ta", "Ta", "Ta", "Ta", "Ta", "O", "O", "O", "O", "O", "O", "O", "O", "Na", "Na", "Na", "Na", "Na", "Na", "Na", "Na", "O", "O", "O", "O", "O", "O", "O", "O", "O", "O", "O", "O", "O", "O", "O", "O", "Ta", "Ta", "Ta", "Ta", "Ta", "Ta", "Ta", "Ta", "O", "O", "O", "O", "O", "O", "O", "O", "Na", "Na", "Na", "Na", "Na", "Na", "Na", "Na", "O", "O", "O", "O", "O", "O", "O", "O", "O", "O", "O", "O", "O", "O", "O", "O", "Ta", "Ta", "Ta", "Ta", "Ag", "Ag", "Ag", "Ag", "Ag", "Ag", "Ag", "Ag", "Ag", "Ag", "Ag", "Ag", "Ag", "Ag", "Ag", "Ag", "Ag", "Ag", "Ag", "Ag", "Ag", "Ag", "Ag", "Ag", "Ag", "Ag", "Ag", "Ag", "Ag", "Ag", "Ag", "Ag", "Ag", "Ag", "Ag", "Ag", "Ag", "Ag", "Ag", "Ag", "Ag", "Ag", "Ag", "Ag", "Ag", "Ag", "Ag", "Ag", "Ag", "Ag", "Ag", "Ag", "Ag", "Ag", "Ag", "Ag", "Ag", "Ag", "Ag", "Ag", "Ag", "Ag", "Ag", "Ag", "Ag", "Ag", "Ag", "Ag"], "positions_angstrom": [[1.242, 9.533, 6.962], [-4.192, 9.533, 6.962], [-4.192, 15.036, 6.962], [1.242, 4.029, 6.962], [-3.243, 5.152, 5.887], [-3.243, 10.656, 5.887], [-8.678, 10.656, 5.887], [2.192, 5.152, 5.887], [-5.14, 8.375, 5.948], [-5.14, 13.879, 5.948], [0.294, 2.871, 5.948], [0.294, 8.375, 5.948], [-1.618, 12.213, 6.636], [-7.053, 12.213, 6.636], [3.816, 6.709, 6.636], [-1.618, 6.709, 6.636], [-6.918, 9.484, 5.5], [-6.918, 14.988, 5.5], [-1.484, 3.98, 5.5], [-1.484, 9.484, 5.5], [-0.201, 5.275, 7.498], [-0.201, 10.779, 7.498], [-5.636, 10.779, 7.498], [-5.636, 16.283, 7.498], [-2.585, 8.474, 7.484], [-8.02, 8.474, 7.484], [2.85, 2.97, 7.484], [-2.585, 2.97, 7.484], [-4.291, 9.388, 9.1], [-4.291, 14.891, 9.1], [1.143, 3.884, 9.1], [1.143, 9.388, 9.1], [-3.81, 6.637, 9.268], [-3.81, 12.141, 9.268], [-9.244, 12.141, 9.268], [1.625, 6.637, 9.268], [-5.376, 5.589, 9.435], [-5.376, 11.093, 9.435], [0.058, 0.085, 9.435], [0.058, 5.589, 9.435], [-2.64, 8.314, 9.454], [-8.075, 8.314, 9.454], [-8.075, 13.818, 9.454], [-2.64, 2.81, 9.454], [-1.131, 7.083, 9.598], [-6.566, 7.083, 9.598], [-6.566, 12.587, 9.598], [-1.131, 1.579, 9.598], [-1.525, 9.813, 9.819], [-6.96, 9.813, 9.819], [3.91, 4.309, 9.819], [-1.525, 4.309, 9.819], [-2.691, 5.666, 11.366], [-2.691, 11.17, 11.366], [-8.126, 11.17, 11.366], [2.743, 5.666, 11.366], [-0.018, 8.448, 11.358], [-5.452, 8.448, 11.358], [-5.452, 13.952, 11.358], [-0.018, 2.945, 11.358], [-5.033, 10.897, 11.372], [-10.468, 10.897, 11.372], [0.402, 5.394, 11.372], [-5.033, 5.394, 11.372], [-3.115, 8.188, 11.369], [-3.115, 13.692, 11.369], [2.32, 2.685, 11.369], [2.32, 8.188, 11.369], [-1.576, 9.846, 13.015], [-7.011, 9.846, 13.015], [3.858, 4.342, 13.015], [-1.576, 4.342, 13.015], [-1.141, 7.094, 13.015], [-6.576, 7.094, 13.015], [-6.576, 12.598, 13.015], [-1.141, 1.59, 13.015], [-2.717, 8.256, 13.304], [-8.152, 8.256, 13.304], [2.717, 2.752, 13.304], [-2.717, 2.752, 13.304], [-5.435, 5.504, 13.304], [-5.435, 11.008, 13.304], [0.0, 0.0, 13.304], [0.0, 5.504, 13.304], [-3.858, 6.667, 13.624], [-3.857, 12.171, 13.624], [-9.294, 12.171, 13.626], [1.575, 6.667, 13.625], [-4.295, 9.416, 13.585], [-4.294, 14.92, 13.585], [1.14, 3.912, 13.584], [1.14, 9.416, 13.585], [-2.734, 10.816, 15.251], [-8.169, 10.818, 15.253], [2.695, 5.312, 15.252], [-2.738, 5.308, 15.248], [-5.407, 8.104, 15.243], [-5.407, 13.612, 15.245], [0.024, 2.601, 15.243], [0.024, 8.101, 15.242], [-0.404, 5.554, 15.248], [-0.403, 11.064, 15.245], [-5.833, 11.069, 15.246], [5.034, 5.557, 15.248], [-2.312, 8.376, 15.244], [-7.746, 8.381, 15.247], [-7.75, 13.883, 15.245], [-2.315, 2.868, 15.244], [-4.235, 9.464, 16.796], [-4.235, 14.967, 16.803], [1.195, 3.953, 16.8], [1.197, 9.456, 16.793], [-3.854, 6.684, 16.985], [-3.847, 12.196, 16.999], [-9.288, 12.189, 17.001], [1.575, 6.678, 16.998], [-5.358, 5.46, 17.158], [-5.352, 10.974, 17.158], [-10.795, 10.967, 17.161], [0.066, 5.455, 17.163], [-2.674, 8.178, 17.176], [-2.663, 13.69, 17.181], [-8.107, 13.684, 17.177], [2.756, 8.172, 17.175], [-1.108, 7.111, 17.354], [-6.536, 7.117, 17.355], [-6.537, 12.626, 17.346], [-1.106, 1.612, 17.347], [-1.56, 9.866, 17.523], [-6.989, 9.876, 17.531], [3.87, 4.367, 17.535], [-1.571, 4.358, 17.534], [-4.145, 4.134, 20.906], [-4.128, 9.688, 20.899], [-9.57, 9.687, 20.909], [1.29, 4.141, 20.913], [1.212, 6.928, 20.164], [-4.205, 6.942, 20.164], [-4.166, 12.455, 20.166], [1.243, 1.436, 20.171], [-5.27, 10.794, 19.134], [-5.28, 16.281, 19.139], [0.155, 5.246, 19.139], [0.17, 10.764, 19.129], [-2.931, 8.489, 19.12], [-8.349, 8.506, 19.131], [2.516, 2.98, 19.131], [-2.928, 2.962, 19.126], [-2.34, 10.891, 20.664], [-7.786, 10.912, 20.687], [3.073, 5.363, 20.7], [-2.361, 5.338, 20.692], [-0.547, 8.52, 20.708], [-5.966, 8.58, 20.736], [-5.965, 14.052, 20.734], [-0.544, 3.002, 20.73], [-1.436, 9.701, 19.64], [-6.871, 9.733, 19.652], [3.994, 4.203, 19.653], [-1.443, 4.176, 19.652], [0.03, 9.903, 23.534], [4.207, 12.832, 23.3], [2.934, 10.246, 23.412], [-1.614, 12.109, 23.322], [2.573, 15.041, 23.532], [1.302, 12.469, 23.472], [-3.209, 14.353, 23.55], [-4.485, 11.778, 23.47], [-0.341, 14.692, 23.401], [-4.78, 16.673, 23.508], [-6.07, 14.057, 23.288], [-1.942, 16.962, 23.26], [-6.341, 18.974, 23.233], [-7.651, 16.375, 23.304], [-3.498, 19.25, 23.517], [-9.223, 18.65, 23.481], [-5.068, 21.582, 23.548], [1.362, 10.817, 25.828], [0.06, 8.209, 25.807], [4.226, 11.154, 25.796], [-0.282, 13.065, 25.778], [-1.532, 10.494, 25.821], [2.633, 13.396, 25.808], [-1.852, 15.354, 25.785], [-3.142, 12.728, 25.821], [0.992, 15.651, 25.816], [-3.44, 17.602, 25.818], [-4.764, 15.003, 25.812], [-0.612, 17.936, 25.74], [-5.063, 19.865, 25.806], [-6.343, 17.308, 25.748], [-7.588, 14.723, 25.761], [-7.896, 19.577, 25.767], [-9.17, 16.976, 25.825], [2.672, 11.752, 28.149], [1.394, 9.162, 28.149], [0.115, 6.572, 28.149], [1.074, 14.018, 28.149], [-0.205, 11.428, 28.149], [-1.484, 8.838, 28.149], [-0.524, 16.284, 28.149], [-1.803, 13.694, 28.149], [-3.082, 11.104, 28.149], [-2.123, 18.55, 28.149], [-3.402, 15.96, 28.149], [-4.68, 13.37, 28.149], [-3.721, 20.817, 28.149], [-5.0, 18.227, 28.149], [-6.279, 15.637, 28.149], [-6.599, 20.493, 28.149], [-7.877, 17.903, 28.149], [-0.098, 9.809, 30.502], [4.058, 12.723, 30.502], [2.779, 10.133, 30.502], [-1.697, 12.075, 30.502], [2.459, 14.989, 30.502], [1.181, 12.399, 30.502], [-3.295, 14.342, 30.502], [-4.574, 11.752, 30.502], [-0.418, 14.665, 30.502], [-4.894, 16.608, 30.502], [-6.172, 14.018, 30.502], [-2.016, 16.932, 30.502], [-6.492, 18.874, 30.502], [-7.771, 16.284, 30.502], [-3.615, 19.198, 30.502], [-9.369, 18.55, 30.502], [-5.213, 21.464, 30.502]]}, "notes_on_the_results": {"warnings": ["The film wasn't laid on the reconstruction whose surface energy is given, but on a costlier one. On the lower one its height, its structure and any barrier could differ a good deal."], "why_null": "Values of work_of_adhesion_J_per_m2, work_to_part_J_per_m2, work_to_part_before_sides_relax_J_per_m2, work_to_part_by_PET_MAD_J_per_m2, given_back_as_sides_relax_J_per_m2, contact_angle_degrees, electron_barrier_with_HSE06_edges_eV and barrier_range_over_the_middle_atoms_eV that aren't known to be sound are left out."}, "run_times": ["search of a film's placings with PET-MAD (228 atoms): 215 s on 16 vCPUs (Intel Xeon).", "r²SCAN+rVV10 relaxation of a slab, 5 runs (68 to 228 atoms): 141 to 903 s each on 16 vCPUs (AMD EPYC, Intel Xeon).", "r²SCAN+rVV10 levels of a slab (228 atoms): 263 s on 16 vCPUs (AMD EPYC)."]}